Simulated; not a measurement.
{"formula": "TlCa3I8", "space_group": "R-3m", "property": "plasma frequency and Fermi velocity", "method": {"name": "r²SCAN+rVV10", "program": "The DFT code and BoltzTraP2 26.3.1", "known_error": "In our tests on 28 metals, its plasma frequencies missed the measured ones by 13% in the median and were mostly too high, most of all in the magnets Fe and FeSn, at 1.7 and 2.6 times the measured."}, "notes": ["BoltzTraP2 interpolated the bands from 366 irreducible k-points. The sums over the Fermi surface are at 300 K, without spin–orbit coupling. The plasma frequency is Drude's, unscreened. All electrons are taken to have one mean free path λ, which isn't calculated. Correlations that make electrons heavier are left out."], "caution": "The crystal's structure or ground state is in some doubt; see the notes after the results.", "values": {"plasma_frequency_eV": 1.23, "rms_fermi_velocity_1e5_m_per_s": 2.65, "resistivity_times_mean_free_path_1e-16_ohm_m2": 88.6, "lowest_plasma_frequency_eV": 0.93, "highest_plasma_frequency_eV": 1.36, "resistivity_times_mean_free_path_along_best_axis_1e-16_ohm_m2": 73.9, "resistivity_times_mean_free_path_along_worst_axis_1e-16_ohm_m2": 146}, "structure": {"cell": {"a": 8.947, "c": 20.956}, "sites": [["Tl", "3a", 0, 0, 0], ["Ca", "9e", 0.5, 0, 0], ["I", "6c", 0, 0, 0.2486], ["I", "18h", 0.163, 0.837, 0.5807]], "relaxed_in": "r²SCAN+rVV10", "starting_structure": "a calculated one from the Alexandria database"}, "ground_state": {"method": "r²SCAN+rVV10", "program": "dft", "energy_above_hull_meV_per_atom": 38, "magnetic_order": "none"}, "notes_on_the_results": {"notes": ["The plasma frequency is 1.36 eV in the ab plane and 0.93 along c, with a root mean square of 1.23. On their own k-mesh, these sums have 0.33 states per eV and atom at the Fermi level.", "The resistivity times λ is 73.9 × 10⁻¹⁶ Ω m² in the ab plane and 146 along c, with a harmonic mean of 88.6.", "The remaining notes are on the crystal's structure and ground state.", "The crystal's relaxation began in space group C2/m with 12 atoms in the primitive cell, and ended within 0.03 Å of the higher symmetry of space group R-3m.", "The ground state's Fermi level lies about 0.2 eV below a gap of about 3.1 eV, with 1 hole between them for every 12 atoms.", "In our runs, under 1% of the halogen-rich crystals that began from a measured structure were metals without moments. So the real crystal may distort, split its valences or take moments, and have a gap, though HSE06 seldom opened one in such a metal's own structure."]}, "run_times": {"this_property": ["r²SCAN+rVV10 single point with band energies, 5 runs (12 atoms, 105 k-points): from 33 s (bands at 55 k-points) to 70 s (bands at 320 k-points) on 16 vCPUs (Intel Xeon), summing to 4.5 min.", "BoltzTraP2, band interpolation and Boltzmann transport, 3 runs (12 atoms, 1 band): from 2 s (55 irreducible k-points) to 3 s (139 irreducible k-points) on 4 vCPUs (AMD EPYC), summing to 7 s.", "Together these used 73 vCPU-minutes."]}}